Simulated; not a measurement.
{"formula": "Ca3ZrSi2O9", "space_group": "P2_1/c", "property": "point defect", "of": {"defect": "Ho on Ca's site", "site": ["Ca", "4e", 0.1183, 0.1721, 0.0883]}, "method": {"name": "r²SCAN supercell at one k-point, searched from several starting structures in PBEsol, relaxed in VASP, given its energies by single points in our DFT code, corrected for its size, and set against HSE06's band edges, with the 4f electrons of Ho held in the core, as many as Ho³⁺ has", "program": "VASP 6.6.1 for the supercells' structures, with our DFT code for their energies, our DFT code for the band edges and the permittivity, our DFT code for the search for higher spins, and pydefect 0.10.1 for the correction", "known_error": "This sort of defect wasn't checked systematically, but donors' levels deeper than 0.1 eV were 0.4 eV from measured ones on average, and anion vacancies' 0.6 eV; any level at which the 4f shell of Ho gains or loses an electron is missing, and so is any charge that needs one; formation energies were 0.5 eV off for Schottky and Frenkel pairs, nearly all in halides, and a like calculation of neutral oxygen vacancies was 0.8 eV off. All those tests but the oxygen vacancies' had VASP's energies for the supercells, and not our DFT code's. For those energies the cells weren't relaxed again in our DFT code, which would usually change the energies only slightly. A capture's relaxation and emission peak are more sensitive to that."}, "notes": ["Charges from +1 to −1 were calculated, in a supercell of 120 atoms whose images lie 12.6 Å apart. There, at one mean-value k-point, away from Γ, VASP relaxed twelve defect structures with PBEsol, and then, with r²SCAN, the best at each charge that the defect held. A relaxation stops, often at its first step in the second functional, once it is predicted to gain under 4 meV more in the first or 8 meV in the second, and that gain is counted. One that runs out of steps may have up to 50 meV left. The size correction (after Kumagai and Oba) uses a static permittivity of 10.1 to 12.6 by axis. Of three sites it is on the one that is lowest at a charge of +1, by 0.05 and 0.08 eV in PBEsol. Its other charges were started only there, and on another site its levels may differ.", "The 4f electrons of Ho are held in the core, so any band edge, level or trapping that they would bring is left out.", "The remaining notes are on the crystal's structure and ground state.", "The gap in r²SCAN is typically 20 to 30% too narrow, by our tests."], "caution": "Some of these results are doubtful; see the notes after them.", "structure": {"cell": {"a": 7.374, "b": 10.181, "c": 10.425, "beta": 91.09}, "sites": [["Ca", "4e", 0.1183, 0.1721, 0.0883], ["Ca", "4e", 0.3646, 0.0788, 0.3871], ["Ca", "4e", 0.3732, 0.6955, 0.4003], ["Zr", "4e", 0.1228, 0.5643, 0.1149], ["Si", "4e", 0.1674, 0.6234, 0.6833], ["Si", "4e", 0.4017, 0.1352, 0.809], ["O", "4e", 0.0856, 0.0047, 0.2532], ["O", "4e", 0.095, 0.111, 0.511], ["O", "4e", 0.1063, 0.7363, 0.2436], ["O", "4e", 0.1418, 0.6191, 0.5308], ["O", "4e", 0.3061, 0.5002, 0.2631], ["O", "4e", 0.3425, 0.6083, 0.0154], ["O", "4e", 0.3557, 0.235, 0.2246], ["O", "4e", 0.3792, 0.1679, 0.9585], ["O", "4e", 0.3834, 0.6063, 0.7265]], "relaxed_in": "r²SCAN", "starting_structure": "a measured one from the Crystallography Open Database"}, "values": {"host_band_gap_eV": 6.33, "stable_charges": [1, 0], "further_charges_may_be_stable": true, "transition_levels": [{"charges": "+1/0", "above_valence_band_eV": 4.89, "below_conduction_band_eV": 1.44, "kind": "electron localised at the defect"}], "formation_energy_with_fermi_level_at_valence_band_top_eV": {"+1": -4.14, "0": 0.75}, "formation_energy_with_fermi_level_in_mid_gap_eV": -0.98, "growth_for_these_energies": {"favours_the_defect": "most", "chemical_potentials_from_elements_at_0_K_eV": {"Ho": -3.13, "Ca": -2.37}, "in_equilibrium_with": ["solid ZrO₂ from the Materials Project", "solid CaSiO₃ from the Materials Project", "solid ZrSi from the Materials Project", "solid Ho₂SiO₅ (structure by analogy)"]}, "unpaired_electrons_outside_4f_shells": {"+1": 0, "0": 1}, "capture_of_a_carrier": {"charge_before": 0, "captures": "hole", "zero_phonon_line_eV": 4.89, "relaxation_energy_eV": 1.19, "mean_phonon_energy_meV": 71, "huang_rhys_factor": 16.7, "classical_barrier_to_nonradiative_capture_eV": 2.89, "emission_peak_if_radiative_eV": 3.71, "emission_width_at_300_K_eV": 0.73}}, "ground_state": {"method": "r²SCAN", "program": "our DFT code", "energy_above_hull_meV_per_atom": 0, "magnetic_order": "none"}, "notes_on_the_results": {"notes": ["Aligned by the mean electrostatic potential, HSE06's valence-band top lies 0.77 eV below r²SCAN's, and its conduction-band bottom 0.36 eV above r²SCAN's, whose gap is 5.21 eV with the supercell's settings. Unless it is said below, a deep level stays put while those edges move, so its depth changes by that edge's shift.", "The formation energies and levels are from single points in our DFT code with r²SCAN, at the same k-point, on the structures that VASP relaxed: the perfect cell's and the defect's at charges of +1, 0 and −1, and also as the trapped electron distorts it. The elements' energies are our DFT code's too, as the chemical potentials are. The structures, the spins, the orbitals that decide which states count and the relaxation that follows a capture are VASP's. So are r²SCAN's own gap and band edges above, and the energy by which the perfect crystal traps a carrier, which therefore compares only roughly with the energies here. Our DFT code holds the 4f electrons of Ho in the core too, with an f projector that was set by agreement with VASP.", "At the level (+1/0) the electron is localised on a single Zr (one with 6 O neighbours). Its energy is taken from the orbital that it fills, in the distorted cell with that orbital empty, since r²SCAN would spread it out, and moves with the conduction-band bottom from r²SCAN to HSE06. It isn't known whether the defect can turn negative, since no starting structure put a second electron into the first one's distortion.", "At a charge of +1, it has 6 O at 2.23 to 2.40 Å, where Ca had 6 O at 2.32 to 2.52 Å. At a charge of 0 the defect has the localised electron. 78% of its orbital is on one Zr, with 7% on another Zr nearby. The first Zr's 6 bonds to O, of 1.99 to 2.18 Å, lengthen by between 0.02 and 0.16 Å.", "Where a closed shell's last filled and first empty orbitals lay close in energy and were at least partly localised, our DFT code relaxed it in r²SCAN both without spin and as a triplet. For the charge of −1, where they lay 0.03 eV apart, the triplet was then relaxed in VASP too, and there it lies 0.08 eV lower than the closed shell once the spread carriers have moved with the band edges (0.44 eV lower before), and so takes its place. So the spin at −1 is unsure in r²SCAN. No state with opposed spins and no net moment was sought.", "At a charge of 0 the defect can capture a hole from the valence-band top, which frees 4.89 eV. The atoms then move, by 1.8 amu^½ Å in mass-weighted distance, and give 1.19 eV to phonons, so the emission peaks at 3.71 eV. Of that relaxation, 0.38 eV is the correction for the cell's size, mostly for the ions' polarisation beyond it. The motion and its forces are only those within the cell. By the forces that set off that motion, the phonons' mean energy is 71 meV, and so the Huang–Rhys factor is 17. That makes the band 0.68 eV wide at half its height in the cold, and 0.73 eV at 300 K. The two states' parabolas cross 2.9 eV up, which is the classical barrier to capture without light. Any error in HSE06's gap passes into these energies. Stiff modes rule the phonons' mean energy, so the Huang–Rhys factor is a lower bound. This isn't the light of a transition within Ho's own d or f shells, which wasn't calculated. The hole is taken from its band's edge, though by this method it first traps itself in this crystal, by 0.93 eV, which would lower the zero-phonon line by as much. In our tests in GaN, this method's emission peaks were 0.15 to 0.9 eV too low.", "These further numbers aren't settled. A state at a charge of −1 isn't counted, since this method can't put a further, loosely held electron on the same footing as the trapped first one. If it is counted, then by r²SCAN's own states, at +1, 0 and −1, without the trapped one, (0/−1) lies 0.13 eV below the conduction-band bottom. A carrier in a wide orbital is counted from its band edge there, and moves with it from r²SCAN to HSE06. The energy of so spread an electron depends on the cell. At its one k-point, the perfect crystal's lowest empty level lies 0.07 eV above the conduction-band bottom.", "By this method an electron also traps itself in the perfect crystal, by 1.03 eV, so no more than the rest of its depth binds it to the defect.", "O₂ is taken as no richer than at 1000 K and 1 bar, and all else is at 0 K. With the Fermi level less than 4.14 eV above the valence-band top its energy is below zero, so it would form until it had pushed the Fermi level back.", "Only the nearest neighbours are listed, so longer bonds may be left out. HSE06 often makes so wide a gap too narrow, by a few tenths of an eV or, in the widest, by over 2 eV, so levels may lie further from one edge or both than is given, and one just inside the true gap may be missed. The edges' error also passes into the formation energies of charged states, and of those with a shallow or localised carrier."]}, "run_times": {"this_property": ["Our DFT code, r²SCAN single point (60 atoms, 12 k-points): 11 s on 16 vCPUs (AMD EPYC).", "Our DFT code, HSE06 single point with band energies (60 atoms, 12 k-points, bands at 4 k-points): 5.7 min on 32 vCPUs (AMD EPYC).", "Our DFT code, r²SCAN single point with band energies (60 atoms, 36 k-points, bands at 4 k-points): 20 s on 16 vCPUs (AMD EPYC).", "Our DFT code, r²SCAN DFPT Γ-point phonons, permittivity and Born charges with their ground state (60 atoms, 12 k-points, further k-points of its own for the field's response): 5.7 min on 16 vCPUs (AMD EPYC).", "pydefect, finite-size charge corrections, 23 runs: 2 to 5 s each on 4 vCPUs, summing to 75 s.", "Our DFT code, r²SCAN relaxation of a supercell's atoms, to compare its spins (120 atoms, 1 k-point, 6 steps): 12 min on 4 vCPUs (Intel Xeon).", "Our DFT code, r²SCAN relaxation of a supercell's atoms, to compare its spins (120 atoms, 1 k-point, spin-polarised, 10 steps): 6.6 min on 16 vCPUs (Intel Xeon).", "Our DFT code, r²SCAN single point, 4 runs (120 atoms, 1 k-point): from 27 s (spin-polarised, charged cell) to 78 s (spin-polarised) on 16 vCPUs (Intel Xeon), summing to 3.2 min.", "Our DFT code, r²SCAN single point (120 atoms, 1 k-point): 95 s on 4 vCPUs (Intel Xeon).", "Our DFT code, r²SCAN single point with band energies (60 atoms, 36 k-points, bands at 12 k-points): 75 s on 4 vCPUs (Intel Xeon).", "Its runs, timed or not, include those on the perfect crystal, and any on an element, but not those behind its hull of competing phases."]}}